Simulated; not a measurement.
{"formula": "Fr3Cl2F", "space_group": "P-3m1", "property": "refractive index and optical absorption", "method": {"name": "r²SCAN+rVV10 by independent particles, moved to HSE06's gap, without excitons, local fields, phonons or spin–orbit coupling", "program": "dft", "known_error": "In our tests on 54 crystals with direct gaps over 1.2 eV, it missed the refractive index measured below the gap by 3% on average, while Abbe numbers were about a quarter too high, and absorption near the edge was often only half the measured."}, "notes": ["The onsets rest on HSE06's gap, which is too narrow in such halides, and leave out excitons, which lower a real edge and so take back part of that error. In our tests on five, that gap lay from 1.5 eV under the measured edge of absorption to 0.3 above it.", "The remaining notes are on the crystal's structure and ground state.", "Nearly all the compounds of Fr from which the hull is built are copies of like elements' compounds, so a missing competing phase is likelier than usual.", "The gap of a halide in r²SCAN+rVV10 is typically 25 to 35% too narrow, by our tests.", "With spin–orbit coupling a gap in r²SCAN+rVV10 is usually too narrow, so it needn't be nearer the real one than the gap without."], "caution": "Some of these results are doubtful; see the notes after them.", "structure": {"cell": {"a": 4.669, "c": 12.036}, "sites": [["Fr", "1a", 0, 0, 0], ["Fr", "2d", "1/3", "2/3", 0.3687], ["Cl", "2d", "1/3", "2/3", 0.8154], ["F", "1b", 0, 0, 0.5]], "relaxed_in": "r²SCAN+rVV10", "starting_structure": "a guess, made by putting other elements into another crystal's structure, with its cell estimated from like compounds, by learned potentials and a fit to DFT's volumes"}, "values": {"refractive_index_at_long_wavelengths": 1.63, "electronic_permittivity": 2.66, "refractive_index_at_589_nm": 1.65, "refractive_index_at_589_nm_by_polarisation": {"across c": 1.65, "along c": 1.66}, "birefringence_at_long_wavelengths": 0.013, "birefringence_at_589_nm": 0.014, "abbe_number": 50, "onset_of_direct_absorption_at_1_per_μm_eV": 5.82, "onset_above_band_gap_eV": 0.15, "onset_of_direct_absorption_at_10_per_μm_eV": 6.66, "direct_absorption_at_589_nm_per_μm": 0, "efficiency_of_an_ideal_solar_cell_0.5_μm_thick_by_direct_absorption_percent": 0.0}, "ground_state": {"method": "r²SCAN+rVV10", "program": "dft", "energy_above_hull_meV_per_atom": 52, "magnetic_order": "none"}, "notes_on_the_results": {"notes": ["Every transition is moved up by 0.80 eV, which makes the least direct gap 5.78 eV, as in HSE06. The band gap in HSE06 is 5.67 eV, and without phonons nothing is absorbed between the two.", "The transition across r²SCAN+rVV10's least direct gap, at Γ, is allowed: its Kane energy 2|p|²/m is 3.38 eV, as a mean over polarisations (5.1 across c and 0.00 along c). That is summed over the 2 transitions within about 0.03 eV of the lowest. Another strong transition lies only 0.09 eV higher, and isn't counted.", "The polarisations' onsets lie close together: their spread, from where one reaches 1 per μm to where all do, is 0.08 eV.", "Up to 13 eV, the mean ε₂, smoothed by 0.1 eV, has peaks of 2.2 at 8.7 eV and 4.4 at 12.5 eV.", "Spin–orbit coupling, which is left out, narrows the least direct gap by 0.12 eV, and may move the onsets by as much."]}, "run_times": {"this_property": ["HSE06 single point with band energies (6 atoms, 36 k-points, bands at 3 k-points): 25 s on 16 vCPUs (Intel Xeon).", "r²SCAN+rVV10 single point with independent-particle optics, 2 runs (6 atoms, 72 k-points): 31 s (1 k-point for the optics, 21 empty bands) and 4.3 min (39 empty bands, k·p interpolation between the k-points) on 4 vCPUs (Intel Xeon).", "Together these used 26 vCPU-minutes."]}}